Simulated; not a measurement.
{"formula": "Zr6RuTe2", "space_group": "P-62m", "property": "phonon-limited electrical resistivity", "method": {"name": "Harmonic phonons and their coupling to the electrons by linear response in r²SCAN, without spin–orbit coupling, and then the Boltzmann equation, whose result our own script scales to the converged plasma energy", "program": "dft", "known_error": "In our tests it gave 0.35 to 1.6 times the measured resistivities of 37 compounds, and typically 0.85 times."}, "notes": ["The mesh of phonons stands for a supercell 15 Å wide. The electrons' smearing of 0.4 eV, with which the phonons were calculated, can hide a weak charge-density wave. For the sums over the Fermi surface, the phonons and their coupling were interpolated onto a much denser mesh.", "The resistivity that is given without an axis is the inverse of the conductivity's mean over directions, the mean free path is a mean too, and the plasma energy a root mean square.", "In our tests on 20 superconductors, λ in r²SCAN was typically 1.5 times the value inferred from experiment."], "caution": "Some of these results are doubtful; see the notes after them.", "structure": {"cell": {"a": 7.881, "c": 3.629}, "sites": [["Zr", "3f", 0.4063, 0, 0], ["Zr", "3g", 0.753, 0, 0.5], ["Ru", "1a", 0, 0, 0], ["Te", "2d", "1/3", "2/3", 0.5]], "relaxed_in": "r²SCAN", "starting_structure": "a calculated one from the Materials Cloud three-dimensional crystals database, as copied in the data set Massive Atomic Diversity"}, "values": {"resistivity_300K_microohm_cm": 63, "resistivity_by_axis_300K_microohm_cm": {"a": 140, "c": 30}, "resistivity_rise_300K_percent_per_K": 0.35, "resistivity_77K_microohm_cm": 12, "resistivity_of_8nm_wire_along_best_of_three_axes_300K_microohm_cm": 35, "current_weighted_mean_free_path_300K_nm": 3.1, "drude_lifetime_300K_fs": 6.2, "electronic_thermal_conductivity_by_wiedemann_franz_300K_W_per_m_K": 12, "plasma_energy_eV": 3.5, "plasma_energy_by_axis_eV": {"a": 2.1, "c": 5.3}, "root_mean_square_fermi_speed_1e6_m_per_s": 0.4, "states_of_both_spins_at_fermi_level_per_eV_per_atom": 0.65, "electron_phonon_coupling_lambda": 0.61, "transport_electron_phonon_coupling": 0.71, "phonon_energy_below_which_half_of_the_transport_coupling_lies_meV": 13, "phonon_energy_below_which_half_of_the_resistivity_at_77K_lies_meV": 10}, "ground_state": {"method": "r²SCAN", "program": "dft", "energy_above_hull_meV_per_atom": 1, "magnetic_order": "none"}, "notes_on_the_results": {"notes": ["In μΩ cm, the resistivity is 1207 times the transport coupling, λ_tr, over the square of the plasma energy in eV, times 0.97 for how fully 300 K excites the phonons, and times 0.94 for the rest: the current favours the states that scatter least, and the bands change within kT of the Fermi level. The rise with temperature and the value at 77 K are by Ziman's formula, which at 77 K lay 10 to 80% above the full Boltzmann equation in our tests.", "The wire is a square one along c, the best of three directions at right angles, whose walls scatter every electron diffusely. Wires in other directions may differ: in our two tests on cubic metals, they gave up to 7% more in NiAl, and about twice as much in ReO₃.", "The mean free path isn't scaled to the converged plasma energy, and its convergence with the mesh for the Fermi surface wasn't checked. With an eighth of the points on the mesh for the Fermi surface, the resistivity comes out 2% higher, and changes by up to 3% along single directions, and the wire's differs by 3%. The full mesh's density of states is within 3% of the converged one. The phonons' own mesh wasn't refined."]}, "run_times": {"this_property": ["r²SCAN single point, 2 runs (9 atoms): 8 s (63 k-points) and 22 s (686 k-points) on 4 vCPUs (AMD EPYC).", "r²SCAN relaxation (9 atoms, 250 k-points, 2 steps): 17 s on 4 vCPUs (AMD EPYC).", "r²SCAN DFPT electron–phonon coupling with its ground state, Boltzmann resistivity and Eliashberg equations (9 atoms, 128 k-points, 16-point q-mesh, 3,456-point fine k- and q-mesh): 7.6 min on 60 vCPUs (Intel Xeon).", "Together these used 7.6 vCPU-hours."]}}